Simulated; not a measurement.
{"formula": "C13H10Ag3As2NO5", "space_group": "P-1", "property": "electric field gradients and quadrupole couplings", "method": {"name": "r²SCAN+rVV10", "program": "dft", "known_error": "In our tests on 74 crystals, 83 quadrupole couplings of various elements lay typically 10% from the measured ones, and within 25% four times in five, though small ones can be far off."}, "notes": ["The gradients are for atoms at rest. Vzz is the tensor's principal value of largest size. A coupling is the size of eQVzz/h, for the isotope's tabulated quadrupole moment Q (Stone, IAEA, INDC(NDS)-0833, 2021). A site's number counts its element's sites in the structure's order.", "Our tests had no ²H, and no ¹⁴N in a molecule. Where water or a CH₃, NH₃ or NH₄ group turns, a measured coupling is an average, and can be far smaller.", "The remaining notes are on the crystal's structure and ground state.", "r²SCAN+rVV10 puts Cu's and Ag's filled d levels too high, so such a compound's gap is typically 0.6 to 1.1 eV too narrow, and can close."], "values": {"sites": {"Ag1": {"Vzz_1e21_V_per_m2": -22.9, "asymmetry": 0.18}, "Ag2": {"Vzz_1e21_V_per_m2": -10.2, "asymmetry": 0.47}, "Ag3": {"Vzz_1e21_V_per_m2": -16.9, "asymmetry": 0.21}, "C1": {"Vzz_1e21_V_per_m2": 3.14, "asymmetry": 0.14}, "C2": {"Vzz_1e21_V_per_m2": 3.31, "asymmetry": 0.12}, "C3": {"Vzz_1e21_V_per_m2": 2.86, "asymmetry": 0.1}, "C4": {"Vzz_1e21_V_per_m2": -2.22, "asymmetry": 0.25}, "C5": {"Vzz_1e21_V_per_m2": 3.13, "asymmetry": 0.13}, "C6": {"Vzz_1e21_V_per_m2": 3.08, "asymmetry": 0.07}, "C7": {"Vzz_1e21_V_per_m2": -5.58, "asymmetry": 0.03}, "C8": {"Vzz_1e21_V_per_m2": 3.03, "asymmetry": 0.09}, "C9": {"Vzz_1e21_V_per_m2": 3.43, "asymmetry": 0.22}, "C10": {"Vzz_1e21_V_per_m2": -2.11, "asymmetry": 0.44}, "C11": {"Vzz_1e21_V_per_m2": 2.98, "asymmetry": 0.11}, "C12": {"Vzz_1e21_V_per_m2": 3.5, "asymmetry": 0.03}, "C13": {"Vzz_1e21_V_per_m2": 3.16, "asymmetry": 0.16}, "As1": {"Vzz_1e21_V_per_m2": 13.9, "asymmetry": 0.43, "Vzz_axis": "towards a neighbouring O", "isotope": "75As", "quadrupole_coupling_size_MHz": 105, "highest_NQR_line_MHz": 53.9}, "As2": {"Vzz_1e21_V_per_m2": 17.6, "asymmetry": 0.29, "Vzz_axis": "towards a neighbouring O", "isotope": "75As", "quadrupole_coupling_size_MHz": 132, "highest_NQR_line_MHz": 67.0}, "O1": {"Vzz_1e21_V_per_m2": 12.2, "asymmetry": 0.34, "isotope": "17O", "quadrupole_coupling_size_MHz": 7.53, "highest_NQR_line_MHz": 2.21}, "O2": {"Vzz_1e21_V_per_m2": 12.2, "asymmetry": 0.18, "isotope": "17O", "quadrupole_coupling_size_MHz": 7.56, "highest_NQR_line_MHz": 2.25}, "O3": {"Vzz_1e21_V_per_m2": 13.4, "asymmetry": 0.72, "isotope": "17O", "quadrupole_coupling_size_MHz": 8.29, "highest_NQR_line_MHz": 2.3}, "O4": {"Vzz_1e21_V_per_m2": 12.7, "asymmetry": 0.36, "isotope": "17O", "quadrupole_coupling_size_MHz": 7.88, "highest_NQR_line_MHz": 2.31}, "O5": {"Vzz_1e21_V_per_m2": 12.4, "asymmetry": 0.15, "isotope": "17O", "quadrupole_coupling_size_MHz": 7.67, "highest_NQR_line_MHz": 2.29}, "N": {"Vzz_1e21_V_per_m2": -5.39, "asymmetry": 0.08, "isotope": "14N", "quadrupole_coupling_size_MHz": 2.66, "highest_NQR_line_MHz": 2.05}, "H1": {"Vzz_1e21_V_per_m2": 2.89, "asymmetry": 0.06, "isotope": "2H", "quadrupole_coupling_size_MHz": 0.2, "highest_NQR_line_MHz": 0.153}, "H2": {"Vzz_1e21_V_per_m2": 2.82, "asymmetry": 0.06, "isotope": "2H", "quadrupole_coupling_size_MHz": 0.195, "highest_NQR_line_MHz": 0.149}, "H3": {"Vzz_1e21_V_per_m2": 2.8, "asymmetry": 0.06, "isotope": "2H", "quadrupole_coupling_size_MHz": 0.194, "highest_NQR_line_MHz": 0.148}, "H4": {"Vzz_1e21_V_per_m2": 2.81, "asymmetry": 0.07, "isotope": "2H", "quadrupole_coupling_size_MHz": 0.194, "highest_NQR_line_MHz": 0.149}, "H5": {"Vzz_1e21_V_per_m2": 2.87, "asymmetry": 0.06, "isotope": "2H", "quadrupole_coupling_size_MHz": 0.198, "highest_NQR_line_MHz": 0.152}, "H6": {"Vzz_1e21_V_per_m2": 2.87, "asymmetry": 0.06, "isotope": "2H", "quadrupole_coupling_size_MHz": 0.198, "highest_NQR_line_MHz": 0.152}, "H7": {"Vzz_1e21_V_per_m2": 2.87, "asymmetry": 0.06, "isotope": "2H", "quadrupole_coupling_size_MHz": 0.199, "highest_NQR_line_MHz": 0.152}, "H8": {"Vzz_1e21_V_per_m2": 2.75, "asymmetry": 0.07, "isotope": "2H", "quadrupole_coupling_size_MHz": 0.19, "highest_NQR_line_MHz": 0.146}, "H9": {"Vzz_1e21_V_per_m2": 2.76, "asymmetry": 0.06, "isotope": "2H", "quadrupole_coupling_size_MHz": 0.191, "highest_NQR_line_MHz": 0.146}, "H10": {"Vzz_1e21_V_per_m2": 2.88, "asymmetry": 0.05, "isotope": "2H", "quadrupole_coupling_size_MHz": 0.199, "highest_NQR_line_MHz": 0.152}}}, "structure": {"cell": {"a": 5.743, "b": 10.853, "c": 12.7, "alpha": 86.5, "beta": 86.09, "gamma": 85.18}, "sites": [["Ag", "2i", 0.1597, 0.2707, 0.1258], ["Ag", "2i", 0.2785, 0.9876, 0.0593], ["Ag", "2i", 0.3146, 0.7172, 0.9697], ["C", "2i", 0.0464, 0.6427, 0.2734], ["C", "2i", 0.0601, 0.5599, 0.663], ["C", "2i", 0.0926, 0.5336, 0.3341], ["C", "2i", 0.1568, 0.3424, 0.7814], ["C", "2i", 0.1555, 0.881, 0.5558], ["C", "2i", 0.2184, 0.8395, 0.4558], ["C", "2i", 0.2303, 0.4431, 0.074], ["C", "2i", 0.2584, 0.5452, 0.7212], ["C", "2i", 0.3094, 0.4354, 0.7802], ["C", "2i", 0.3198, 0.8699, 0.6321], ["C", "2i", 0.3947, 0.2271, 0.489], ["C", "2i", 0.4423, 0.7841, 0.4341], ["C", "2i", 0.4539, 0.1829, 0.3893], ["As", "2i", 0.2161, 0.9252, 0.7683], ["As", "2i", 0.2501, 0.1879, 0.852], ["O", "2i", 0.0659, 0.1022, 0.2076], ["O", "2i", 0.0809, 0.139, 0.9564], ["O", "2i", 0.2141, 0.0873, 0.7489], ["O", "2i", 0.3981, 0.876, 0.862], ["O", "2i", 0.4656, 0.8154, 0.1294], ["N", "2i", 0.2494, 0.545, 0.0438], ["H", "2i", 0.0251, 0.645, 0.6156], ["H", "2i", -0.0204, 0.9211, 0.5748], ["H", "2i", 0.0923, 0.8497, 0.3954], ["H", "2i", 0.1677, 0.7145, 0.2668], ["H", "2i", 0.2487, 0.521, 0.3784], ["H", "2i", 0.2207, 0.2702, 0.5078], ["H", "2i", 0.3759, 0.6186, 0.72], ["H", "2i", 0.3278, 0.1896, 0.3288], ["H", "2i", 0.4654, 0.4226, 0.8243], ["H", "2i", 0.4911, 0.7499, 0.3567]], "relaxed_in": "r²SCAN+rVV10", "starting_structure": "a measured one from the Crystallography Open Database"}, "ground_state": {"method": "r²SCAN+rVV10", "program": "dft", "energy_above_hull_meV_per_atom": 316, "magnetic_order": "none"}, "notes_on_the_results": {"notes": ["By Löwdin's projections, As1's p orbital along the axis of Vzz holds 0.67 electrons, and the two across it 0.71 each on average; As2's p orbital along the axis of Vzz holds 0.67 electrons, and the two across it 0.72 each on average. These counts move charge from anions to cations, so they compare only between sites with like neighbours, and to about 0.03 electron. In our tests an imbalance of under 0.2 electron followed the gradient poorly.", "The remaining notes are on the crystal's structure and ground state.", "Its volume ends 6% smaller than in the measured structure from which it began. The calculation leaves out thermal and zero-point expansion."]}, "run_times": {"this_property": ["r²SCAN+rVV10 single point with electric field gradients (68 atoms, 60 k-points): 45 s on 16 vCPUs (AMD EPYC).", "r²SCAN+rVV10 single point (68 atoms, 60 k-points): 83 s on 16 vCPUs (AMD EPYC).", "Together these used 34 vCPU-minutes."]}}